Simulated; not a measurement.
{"formula": "NaLi2AuO2", "space_group": "Pnnm", "property": "band gap", "method": {"name": "HSE06, without phonons or spin–orbit coupling, but for the values that name the coupling", "program": "dft", "known_error": "In our tests on 150 semiconductors to which it gave 1 to 4 eV, HSE06 missed the measured gap by 0.3 eV on average, and was up to about 1 eV too narrow in ionic ones."}, "notes": ["HSE06's band edges were sought on its k-mesh, at points where the ground state's bands lie at or near their edges, and where its own levels pointed to a narrower gap. So a place that symmetry doesn't fix is usually taken from those bands, and is only rough.", "The change that spin–orbit coupling makes to the gap is from HSE06 made self-consistent with it.", "In our tests on 16 gaps under 4 eV, HSE06 with the coupling was 0.2 eV narrower than measured on average, and it can be 1 eV narrower in an ionic crystal.", "Coordinates of k are in the reciprocal axes of the conventional cell."], "structure": {"cell": {"a": 4.886, "b": 9.166, "c": 3.275}, "sites": [["Na", "2a", 0, 0, 0], ["Li", "4g", 0.3743, 0.2364, 0], ["Au", "2c", 0, 0.5, 0], ["O", "4g", 0.2866, 0.6592, 0]], "relaxed_in": "r²SCAN", "starting_structure": "a calculated one, made by putting other elements into a structure from the Materials Project or the Crystallography Open Database and relaxing it with the learned potential PET-OMat"}, "values": {"band_gap_eV": 3.6, "gap_type": "indirect", "valence_top_at": "zone-boundary point k = (0, 0.5, 0.5)", "conduction_bottom_at": "near k = (0, 0.3, 0)", "least_direct_gap_eV": 3.86, "least_direct_gap_at": "near k = (0, 0.3, 0)", "band_gap_with_spin_orbit_eV": 3.36, "least_direct_gap_with_spin_orbit_eV": 3.41}, "ground_state": {"method": "r²SCAN", "program": "dft", "energy_above_hull_meV_per_atom": 15, "band_gap_eV": 2.8, "band_gap_with_spin_orbit_eV": 2.69, "magnetic_order": "none"}, "run_times": {"this_property": ["HSE06 single point with band energies, 2 runs (12 atoms, bands at 2 k-points): 6 s (30 k-points) and 14 s (64 k-points) on 16 vCPUs (Intel Xeon).", "HSE06+SOC single point with band energies (12 atoms, 30 k-points, bands at 2 k-points): 55 s on 16 vCPUs (Intel Xeon).", "Together these used 20 vCPU-minutes."]}}